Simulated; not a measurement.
{"formula": "LaPd2CuGa2", "space_group": "Cmmm", "property": "Bader charges", "method": {"name": "r²SCAN, with Bader's analysis of the density", "program": "our DFT code", "known_error": "In our tests on over 100 crystals, our DFT code's and VASP's mean charges of an element differed by 0.01 e in the median, and by about 0.3 e at most, in perchlorates, where our DFT code's match a calculation with all the electrons."}, "notes": ["A Bader charge is not an oxidation state: in a salt it's usually smaller, and in an alloy it also counts how the atoms share the space.", "Our own script averages the atoms' charges, and gives any maximum of the density on a bond between two like atoms of a non-metal or metalloid to those atoms.", "Electrons between the atoms, as in an electride, count as an atom's unless the density has a maximum there."], "values": {"mean_charges_e": {"La": 1.55, "Pd": -0.77, "Cu": -0.26, "Ga": 0.13}, "mean_basin_volumes_Å3": {"La": 22.0, "Pd": 20.3, "Cu": 14.7, "Ga": 14.7}}, "structure": {"cell": {"a": 5.696, "b": 9.396, "c": 3.984}, "sites": [["La", "2a", 0, 0, 0], ["Pd", "4f", 0.25, 0.25, 0.5], ["Cu", "2c", 0.5, 0, 0.5], ["Ga", "4i", 0, 0.3435, 0]], "relaxed_in": "r²SCAN", "starting_structure": "a calculated one from the Open Quantum Materials Database"}, "ground_state": {"method": "r²SCAN", "program": "our DFT code", "energy_above_hull_meV_per_atom": 65, "magnetic_order": "none"}, "run_times": {"this_property": ["Our DFT code, r²SCAN single point with Bader charges (6 atoms, 864 k-points): 29 s on 4 vCPUs (AMD EPYC)."]}}